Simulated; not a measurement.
{"formula": "Ni2Pt3Zn4", "space_group": "C2/m", "property": "relaxed structure and formation energy", "method": {"name": "r²SCAN", "program": "our DFT code", "known_error": "On magnetic metals in our tests, it missed measured formation enthalpies by 0.08 eV per atom and volumes by 2% on average. Its competing phases and elements may have used any of our builds. Put on one zero, their energies agreed within 0.13 meV per atom in nine of ten, but about one magnetic run in fifty ended in another state."}, "notes": ["A learned potential took the relaxation's first steps, and DFT finished it. No distortion of lower symmetry was looked for, except any that an order of spins or orbitals brings, so the crystal may be unstable against one.", "The values with spin–orbit coupling rest on a further run, with no atom moved and the spins started along c. All the others leave it out. In our tests on six compounds, our DFT code and VASP differed by 0.01 eV per atom on average in the coupling's effect on the formation energy.", "The hull is built from a list of measured and predicted phases of these elements, in the same method. Most of those were relaxed by a learned potential and then loosely by DFT, which in a few left the potential's cell as it was.", "In our tests the cohesive energies of 22 transition metals missed by 0.4 eV per atom on average, and a compound carries its elements' errors in proportion.", "The states at the Fermi level are averaged over about 0.1 eV.", "A label such as Pt1 counts that element's sites, in the structure's order.", "The formation energy is relative to ferromagnetic fcc Ni, fcc Pt and hcp Zn.", "Our list of phases has no other structure of this formula, so none was compared."], "caution": "Some of these results are doubtful; see the notes after them.", "values": {"formation_energy_eV_per_atom": -0.395, "energy_above_hull_meV_per_atom": 88, "cohesive_energy_eV_per_atom": 3.98, "band_gap_eV": 0.0, "states_at_fermi_level_per_eV_per_atom": 0.42, "unenhanced_sommerfeld_coefficient_mJ_per_K2_per_mol_of_atoms": 0.98, "density_g_per_cm3": 13.32, "volume_Å3_per_atom": 13.36, "magnetic_order": "antiferromagnetic", "kind_of_order_is_decided_in_this_method": false, "net_moment_μB_per_formula_unit": 0.0, "formation_energy_with_spin_orbit_eV_per_atom": -0.379, "band_gap_with_spin_orbit_eV": 0.0, "states_at_fermi_level_with_spin_orbit_per_eV_per_atom": 0.42, "dimensions_of_bonding": 3, "is_polar": false, "nearest_neighbours_Å": {"Pt–Zn": 2.55, "Ni–Zn": 2.57}, "neighbours": {"Ni": "7 Zn at 2.57 to 2.70 Å and 5 Pt (2 at 2.64, 2 at 2.70 and 1 at 2.80 Å) [cuboctahedron]", "Pt1": "8 Zn (6 at 2.61 and 2 at 2.65 Å) and 4 Ni at 2.70 Å [cuboctahedron]", "Pt2": "6 Zn at 2.55 to 2.79 Å, 3 Ni (2 at 2.64 and 1 at 2.80 Å) and 3 Pt (1 at 2.73 and 2 at 2.75 Å) [cuboctahedron]", "Zn1": "6 Pt at 2.58 to 2.79 Å, 3 Ni (2 at 2.61 and 1 at 2.70 Å) and 3 Zn (1 at 2.70 and 2 at 2.74 Å) [cuboctahedron]", "Zn2": "4 Pt (1 at 2.55, 2 at 2.61 and 1 at 2.65 Å), 4 Ni (1 at 2.57 and 3 at 2.65 Å) and 4 Zn (2 at 2.67 and 2 at 2.74 Å) [cuboctahedron]"}, "shortest_distances_of_other_pairs_Å": {"Ni–Ni": 3.82}, "lowest_mixture_of_other_formulas": [{"formula": "PtZn", "space_group": "P4/mmm", "share_of_atoms": 0.444, "formation_energy_eV_per_atom": -0.632, "structure_is_from": "the Materials Project"}, {"formula": "NiPtZn2", "space_group": "I4/mmm", "share_of_atoms": 0.444, "formation_energy_eV_per_atom": -0.454, "structure_is_from": "OQMD"}, {"formula": "Ni", "share_of_atoms": 0.111}], "energy_above_that_mixture_meV_per_atom": 88}, "structure": {"cell": {"a": 8.237, "b": 3.82, "c": 7.923, "beta": 105.36}, "sites": [["Ni", "4i", 0.3334, 0, 0.7803], ["Pt", "2a", 0, 0, 0], ["Pt", "4i", 0.3305, 0, 0.4266], ["Zn", "4i", 0.0058, 0, 0.3315], ["Zn", "4i", 0.3338, 0, 0.1054]], "relaxed_in": "r²SCAN", "before_relaxation": {"source": "a calculated one from the Alexandria database", "space_group": "C2/m", "cell": {"a": 8.343, "b": 3.869, "c": 8.023, "beta": 105.54}, "sites": [["Ni", "4i", 0.3324, 0, 0.7792], ["Pt", "2a", 0, 0, 0], ["Pt", "4i", 0.3303, 0, 0.4274], ["Zn", "4i", 0.0056, 0, 0.3317], ["Zn", "4i", 0.3342, 0, 0.1057]]}}, "notes_on_the_results": {"notes": ["The magnetic order is undecided, since the lowest states are too close to rank with confidence. DFT often gives a metal weak moments that the real one lacks, so this one's may not be real."]}, "run_times": {"relaxation_and_ground_state": ["The learned potential PET-OMat, first guess at the structure, which DFT may not use (9 atoms): 7 s on 4 vCPUs (AMD EPYC).", "Our DFT code, r²SCAN single point, 2 runs (9 atoms): 11 s (288 k-points, light settings) and 14 s (72 k-points, spin-polarised) on 4 vCPUs (AMD EPYC).", "Our DFT code, r²SCAN single point, 19 runs: from 7 s (9 atoms, 300 k-points, spin-polarised, light settings) to 81 s (18 atoms, 150 k-points, spin-polarised, light settings) on 16 vCPUs, summing to 8.5 min.", "Our DFT code, r²SCAN relaxation (9 atoms, 300 k-points, spin-polarised, 5 steps): 24 s on 16 vCPUs (AMD EPYC).", "Our DFT code, r²SCAN single point with band energies (18 atoms, 392 k-points, bands at 282 k-points, spin-polarised): 68 s on 16 vCPUs (AMD EPYC).", "Our DFT code, r²SCAN single point with density of states (18 atoms, 96 k-points, 768-point k-mesh for the density of states, spin-polarised): 45 s on 16 vCPUs (AMD EPYC).", "Our DFT code, r²SCAN+SOC single point with density of states (18 atoms, 96 k-points, 768-point k-mesh for the density of states): 3.1 min on 16 vCPUs (AMD EPYC).", "Together these used 3.8 vCPU-hours."]}}